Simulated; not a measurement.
{"formula": "CsPr(CO3)2", "space_group": "P-1", "property": "band gap under pressure", "method": {"name": "r²SCAN, from cells of slightly less and more volume with the shape and atoms relaxed, at 0 K", "program": "our DFT code", "known_error": "In our tests of r²SCAN on nine mostly stiff crystals without moments, the gap's dE/d ln V was on average 1.0 eV from the measured one and its dE/dP 7 meV per GPa, though a soft crystal's error per GPa can be many times that; none of those tests used our PAW files with 4f in the core."}, "notes": ["With 4f held in the core, the band edges are those of the other electrons, and the real crystal may have a 4f level between them.", "The remaining notes are on the crystal's structure and ground state.", "Pr is calculated as trivalent, with its 4f electrons held in the core, so their moment and levels are left out. Its PAW file is pslibrary's, regenerated with an added f projector that was set by agreement with VASP.", "Pr's filled 4f level can really lie above the anions' bands, and narrow the gap greatly.", "The gap in r²SCAN is usually too narrow, unless a real 4f level lies inside it."], "structure": {"cell": {"a": 8.602, "b": 8.902, "c": 8.972, "alpha": 98.48, "beta": 96.2, "gamma": 115.22}, "sites": [["Cs", "2i", 0.2393, 0.1888, 0.0296], ["Cs", "2i", 0.2416, 0.029, 0.5356], ["Pr", "2i", 0.2443, 0.7146, 0.039], ["Pr", "2i", 0.2609, 0.5209, 0.548], ["C", "2i", 0.004, 0.7279, 0.7115], ["C", "2i", 0.0247, 0.2887, 0.7897], ["C", "2i", 0.4178, 0.6011, 0.2663], ["C", "2i", 0.4555, 0.8591, 0.7557], ["O", "2i", 0.0457, 0.6307, 0.6181], ["O", "2i", 0.0631, 0.421, 0.898], ["O", "2i", 0.0946, 0.8037, 0.8465], ["O", "2i", 0.105, 0.8505, 0.2025], ["O", "2i", 0.1132, 0.2968, 0.6843], ["O", "2i", 0.1321, 0.2553, 0.3379], ["O", "2i", 0.2775, 0.6153, 0.2892], ["O", "2i", 0.3965, 0.7258, 0.8174], ["O", "2i", 0.4438, 0.8313, 0.6098], ["O", "2i", 0.4702, 0.626, 0.1406], ["O", "2i", 0.4783, 0.9917, 0.1617], ["O", "2i", 0.4968, 0.5624, 0.3736]], "relaxed_in": "r²SCAN", "starting_structure": "a measured one from the Crystallography Open Database"}, "values": {"gap_slope_with_pressure_meV_per_GPa": 30.7, "gap_slope_with_log_volume_eV": -1.34, "least_direct_gap_slope_with_log_volume_eV": -1.67, "hydrostatic_bulk_modulus_GPa": 43.8}, "ground_state": {"method": "r²SCAN", "program": "our DFT code", "energy_above_hull_meV_per_atom": 0, "band_gap_eV": 5.22, "magnetic_order_without_4f_moments": "none"}, "notes_on_the_results": {"notes": ["With 2% less and more volume (steps of 0.02 in ln V), and the shape and atoms relaxed, the pressure changes by +0.93 and −0.83 GPa, which is a bulk modulus of 43.8 GPa. Each 1% of volume changes a by 0.36%, b by 0.49% and c by 0.14%, and the angles too.", "The r²SCAN gap changes by +29 meV when squeezed and by −25 meV when stretched, so dE/d ln V is −1.34 eV and dE/dP is 30.7 meV per GPa.", "The least direct gap changes by +36 meV when squeezed and by −31 meV when stretched, so its dE/d ln V is −1.67 eV and its dE/dP is 38.2 meV per GPa."]}, "run_times": {"this_property": ["Our DFT code, r²SCAN relaxation in a fixed cell, 9 runs (40 atoms, 80 k-points): from 48 s (3 steps) to 1.9 min (7 steps) on 16 vCPUs (AMD EPYC), summing to 13 min.", "Our DFT code, r²SCAN single point with band energies, 3 runs (40 atoms, 18 k-points): from 20 s (bands at 55 k-points) to 21 s (bands at 56 k-points) on 16 vCPUs (AMD EPYC), summing to 62 s.", "Together these used 3.7 vCPU-hours."]}}